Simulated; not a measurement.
{"formula": "GaCrAsO6", "space_group": "P4_2nm", "property": "refractive index and optical absorption", "method": {"name": "r²SCAN+U by independent particles, moved to HSE06's gap, without excitons, local fields, phonons or spin–orbit coupling", "program": "dft", "known_error": "We have no test on magnets, and in our tests on 54 other crystals with direct gaps over 1.2 eV, it missed the refractive index measured below the gap by 3% on average."}, "notes": ["HSE06 can hold up moments and open a false gap in a compound that is really a metal, as many with one d electron or a mixed valence are.", "The onsets share the error of HSE06's gap. In our tests on 44 magnetic insulators of 3d metals, HSE06 missed the measured gap, mostly an edge of absorption, by 0.7 eV on average, and was usually too wide.", "Coordinates of k are in the reciprocal axes of the conventional cell.", "The remaining notes are on the crystal's structure and ground state.", "r²SCAN+U can choose the wrong magnetic order, or give one to a crystal that really has none."], "caution": "Some of these results are doubtful; see the notes after them.", "structure": {"cell": {"a": 4.417, "c": 8.721}, "sites": [["Ga", "2a", 0, 0, 0], ["Cr", "2a", 0, 0, 0.3307], ["As", "2a", 0, 0, 0.6647], ["O", "4c", 0.1882, 0.1882, 0.5043], ["O", "4c", 0.1957, 0.1957, 0.8239], ["O", "4c", 0.206, 0.206, 0.1684]], "relaxed_in": "r²SCAN+U (U = 1 eV on Cr)", "starting_structure": "a calculated one from the Alexandria database"}, "values": {"refractive_index_at_long_wavelengths": 2.35, "electronic_permittivity": 5.5, "refractive_index_at_589_nm": 2.76, "refractive_index_at_589_nm_by_polarisation": {"across c": 2.67, "along c": 2.94}, "birefringence_at_long_wavelengths": 0.077, "birefringence_at_589_nm": 0.27, "abbe_number": null, "onset_of_direct_absorption_at_1_per_μm_eV": 1.94, "onset_above_band_gap_eV": 0.04, "onset_of_direct_absorption_at_10_per_μm_eV": 2.25, "direct_absorption_at_589_nm_per_μm": 3.1, "efficiency_of_an_ideal_solar_cell_0.5_μm_thick_by_direct_absorption_percent": 23.3}, "ground_state": {"method": "r²SCAN+U", "program": "dft", "energy_above_hull_meV_per_atom": 36, "magnetic_order": "ferromagnetic"}, "notes_on_the_results": {"notes": ["Every transition is moved up by 1.47 eV, which makes the least direct gap 1.92 eV, as in HSE06. That is also its band gap, to within 0.02 eV.", "The transition across r²SCAN+U's least direct gap, at a point near k = (0, 0, 0.42), is forbidden or nearly so: its Kane energy 2|p|²/m is under 0.01 eV. The first transition at that point whose mean Kane energy is 1 eV or more lies 2.99 eV higher.", "Some polarisation reaches 1 per μm at 1.93 eV, and at 2.08 eV all of them do, a spread of 0.15 eV. By axis, it is first reached at 1.93 eV across c and 2.08 eV along c.", "Up to 9 eV, the mean ε₂, smoothed, has peaks of 2.9 at 2.4 eV, 3.9 at 3.1 eV, 3.9 at 5.4 eV and 4.9 at 7.4 eV.", "Light of 589 nm lies above the direct gap, so the index there is the real part of a complex one, which we haven't tested and which can change fast with the wavelength. The mean index doesn't rise from 656 nm to 486, where it is 2.66 and 2.50, so it has no Abbe number.", "Sunlight (AM1.5G) offers 17.0 mA/cm² above the band gap of 1.90 eV, of which a film 500 nm thick on a mirror, with no reflection at its front, absorbs 15.9. With only the radiative loss of a perfect absorber with that gap, a film's efficiency would be 23.3%. That is as uncertain as the absorption near the edge.", "The shift exceeds the gap that it corrects, so the strength of the absorption near the edge is uncertain. Where that absorption is strong, the index is uncertain too, even at long wavelengths. In a magnet one shift for all transitions is crude, and those within an ion's own shell, which colour many such crystals, are missing.", "The remaining notes are on the crystal's structure and ground state.", "In our tests on oxides of tetravalent or pentavalent Cr, so narrow a gap in r²SCAN with a U was typically a quarter of HSE06's. So it may be several times too narrow, though the only one that we could set against measurement was too wide."]}, "run_times": {"this_property": ["HSE06 single point with band energies (18 atoms, 75 k-points, bands at 7 k-points, spin-polarised): 59 s on 16 vCPUs (AMD EPYC).", "r²SCAN+U single point with independent-particle optics, 2 runs (18 atoms, 288 k-points, spin-polarised): 34 s (1 k-point for the optics, 31 empty bands) and 7.2 min (53 empty bands) on 16 vCPUs (AMD EPYC).", "Together these used 2.3 vCPU-hours."]}}